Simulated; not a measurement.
{"formula": "Na2Pb(CO3)2", "space_group": "R-3", "property": "refractive index and optical absorption", "method": {"name": "r²SCAN with spin–orbit coupling, by independent particles, with the shift that would give HSE06's gap without the coupling, and without excitons, local fields or phonons", "program": "dft", "known_error": "In our tests it missed 15 measured gaps of compounds of Tl, Pb or Bi by 0.4 eV on average, mostly too low, and eight refractive indices were 4% too high."}, "notes": ["Each transition is smeared by 0.1 eV, which limits how well an onset is placed.", "Local fields, which are strong in a molecule or a molecular ion, would lower the index most along its bonds, and can halve the birefringence, though they hardly changed a carbonate's.", "The remaining notes are on the crystal's structure and ground state.", "The gap in r²SCAN is typically 20 to 30% too narrow, by our tests.", "With spin–orbit coupling a gap in r²SCAN is usually too narrow, so it needn't be nearer the real one than the gap without."], "structure": {"cell": {"a": 5.106, "c": 18.986}, "sites": [["Na", "6c", 0, 0, 0.1825], ["Pb", "3a", 0, 0, 0], ["C", "6c", 0, 0, 0.4241], ["O", "18f", 0.0245, 0.264, 0.5755]], "relaxed_in": "r²SCAN", "starting_structure": "a calculated one, made by putting other elements into a structure from the Materials Project or the Crystallography Open Database and relaxing it with the learned potential PET-OMat"}, "values": {"refractive_index_at_long_wavelengths": 1.75, "electronic_permittivity": 3.08, "refractive_index_at_589_nm": 1.79, "refractive_index_at_589_nm_by_polarisation": {"across c": 1.84, "along c": 1.68}, "birefringence_at_long_wavelengths": 0.142, "birefringence_at_589_nm": 0.16, "abbe_number": 26, "onset_of_direct_absorption_at_1_per_μm_eV": 4.59, "onset_above_band_gap_eV": 0.18, "onset_of_direct_absorption_at_10_per_μm_eV": 4.65, "direct_absorption_at_589_nm_per_μm": 0, "efficiency_of_an_ideal_solar_cell_0.5_μm_thick_by_direct_absorption_percent": 0.0}, "ground_state": {"method": "r²SCAN", "program": "dft", "energy_above_hull_meV_per_atom": 27, "magnetic_order": "none"}, "notes_on_the_results": {"notes": ["Every transition is moved up by 0.96 eV, which without the coupling would make the least direct gap 4.91 eV, as in HSE06. The coupling narrows r²SCAN's least direct gap by 0.33 eV, to 3.63 eV, which the shift makes 4.59 eV. It narrows r²SCAN's band gap by 0.33 eV, and the same change turns the 4.73 eV in HSE06 into 4.40 eV.", "All polarisations reach 1 per μm together, at 4.59 eV.", "Up to 12 eV, the mean ε₂, smoothed by 0.1 eV, has 6 peaks, of which the lowest in energy and the most prominent are 2.6 at 4.9 eV, 2.9 at 6.4 eV, 4.0 at 8.5 eV and 3.4 at 9.2 eV.", "Without the coupling, by the same functional and shift, absorption would reach 1 per μm at 4.91 eV, which is 0.18 eV above its band gap of 4.73 eV; the spread between polarisations would be 0.26 eV; the index at 589 nm would be 1.77; the Abbe number would be 31.6; a film's efficiency would be 0.0%."]}, "run_times": {"this_property": ["r²SCAN single point (11 atoms, 81 k-points): 9 s on 4 vCPUs (Intel Xeon).", "HSE06 single point with band energies (11 atoms, 49 k-points, bands at 3 k-points): 12 s on 16 vCPUs (Intel Xeon).", "r²SCAN+SOC single point with band energies (11 atoms, 81 k-points, with a search for the band edges over many further k-points): 12 s on 16 vCPUs (Intel Xeon).", "r²SCAN+SOC single point with independent-particle optics (11 atoms, 100 k-points, 6,400-point k-mesh for the optics, 140 bands): 12 min on 16 vCPUs (Intel Xeon).", "r²SCAN single point with independent-particle optics (11 atoms, 100 k-points, 6,400-point k-mesh for the optics, 70 bands): 49 s on 16 vCPUs (Intel Xeon).", "r²SCAN single point with independent-particle optics (11 atoms, 196 k-points, 70 bands, k·p interpolation between the k-points): 54 s on 4 vCPUs (Intel Xeon).", "Together these used 3.5 vCPU-hours."]}}